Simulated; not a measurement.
{"formula": "TiPdSi", "space_group": "P2_1/m", "property": "band gap", "method": {"name": "HSE06, without phonons or spin–orbit coupling", "program": "dft", "known_error": "In our tests HSE06 closed several narrow gaps, of up to 0.3 eV, and an optical one of 0.75 eV. A zero can also be false where the real crystal has a lower symmetry."}, "caution": "The crystal's structure or ground state is in some doubt; see the notes after the results.", "structure": {"cell": {"a": 6.407, "b": 3.768, "c": 10.985, "beta": 90.23}, "sites": [["Ti", "2e", 0.0236, 0.25, 0.2098], ["Ti", "2e", 0.5315, 0.25, 0.1182], ["Ti", "2e", 0.6528, 0.25, 0.4208], ["Pd", "2e", 0.0093, 0.25, 0.5922], ["Pd", "2e", 0.1463, 0.25, 0.9592], ["Pd", "2e", 0.6303, 0.25, 0.7056], ["Si", "2e", 0.2473, 0.25, 0.4173], ["Si", "2e", 0.2671, 0.25, 0.751], ["Si", "2e", 0.7532, 0.25, 0.9139]], "relaxed_in": "r²SCAN", "starting_structure": "a calculated one from the Alexandria database"}, "values": {"band_gap_eV": 0.0}, "ground_state": {"method": "r²SCAN", "program": "dft", "energy_above_hull_meV_per_atom": 10, "band_gap_eV": 0.0, "magnetic_order": "none"}, "notes_on_the_results": {"notes": ["The remaining notes are on the crystal's structure and ground state.", "The crystal lies 10 meV per atom above another structure of this formula, one from the Materials Project in space group Pnma."]}, "run_times": {"this_property": ["HSE06 single point with band energies (18 atoms, 72 k-points, bands at 8 k-points): 70 s on 16 vCPUs (Intel Xeon)."]}}